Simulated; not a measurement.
{"subject": "Diffusion of Cl along the coincidence interface of Mo(110) with N-terminated TiN(111)", "series": ["Solutes and the host's own atoms diffusing along the coincidence interface of Mo(110) with N-terminated TiN(111), in which the moving element changes", "Diffusion of Cl along interfaces of Mo (bcc), in which the liner or cap changes"], "method": "Plane-wave PAW r²SCAN, at a cutoff of 510 eV, with no spin–orbit coupling, zero-point energy, tunnelling or entropy. The periodic cell has 174 sites and one defect, 7.7 Å from its images. Its size is fixed, as are the atoms at its second interface, 12.5 Å away through the Mo and 8.9 Å on the other side. The perfect crystal's cell has 128 sites, and meshes that are about as dense. A learned potential proposed the defect's forms and the hops between them, some of several atoms at once, from 4.5 Å into the Mo, where heights are negative, to 1.0 Å beyond the interface. The guest wasn't tried on the sites of the TiN or inside that, where it may lie lower. An optimiser of ours then relaxed on r²SCAN's forces the forms that might be lowest, and the forms and saddles of the lowest routes, aiming at 0.03 eV/Å, on 4 k-points and with a Gaussian smearing of 0.25 eV. Those runs had no spin. Hops in which atoms pass from site to site in a ring round the cell were left out. Each relaxed hop was traced from end to end, in steps that move no atom by more than about 1 Å, so a short one may have no points but its ends and its top. No frequencies were calculated. Each energy is a single point on 27 k-points, with a search for lower electronic states, extrapolated from a smearing of 0.15 eV. There the program solves a few k-points and interpolates to the rest, and the search's trials take a coarser mesh. The other methods are such single points on r²SCAN's deciding structures, on 27 k-points, scaled to their own volume of Mo: PBEsol (480 eV, lengths × 0.9932) and RPBE (480 eV, lengths × 1.008). Lengths, charges and moments are r²SCAN's. A route is a chain of hops that carries Cl on without end, at least partly along the named direction, and its migration barrier is its highest point over that defect's lowest form. A guest and its vacancy or extra atom travel together, within about half the cell's width, so routes on which they part are left out. Each activation energy counts from the lowest state in its own cell, so where the interface binds the mover it can have a higher one than the crystal and still carry more. An activation energy adds the cost of forming that defect from the lowest state of Cl in the same cell, with the host's atoms taken from or given to the perfect crystal.", "known_errors": "In random cases without a gap, a second search, twice as hard and on another potential, changed the easiest direction's value by 0.03 eV on average (2% of the mean value), and by over 0.1 eV in 4 of 32, and the other direction's by 0.02 eV on average (1% of the mean value), and by over 0.1 eV in 3 of 32. In tests, mostly of metals' grain boundaries, a new search in a cell of about twice the area changed the easiest direction's value by 0.15 eV on average (8% of the mean value), and by over 0.1 eV in 7 of 12, and the other direction's by 0.13 eV on average (6% of the mean value), and by over 0.1 eV in 3 of 11. One ordered boundary or interface at 0 K isn't a real one, which is more disordered and has many routes.", "lab_check": "This sort missed its lab check, of activation energies along wires' interfaces. Differences between liners or caps were off by 0.39 eV, or 128% of their measured size. Real liners and caps are often amorphous, and ours are crystals.", "clean_interface": {"method": "r²SCAN", "surface_cells_of_wire_and_partner": [14, 13], "angle_between_their_shortest_lattice_vectors_deg": 0.8, "wire_strain_percent": 0, "partner_principal_strains_percent": [0.2, -2.7], "wire_thickness_A": 12.5, "partner_thickness_A": 8.9, "wire_atoms_in_a_full_layer": 14, "wire_atoms_added_at_the_interface": -1, "wires_outer_layers": [{"atoms": 13, "spacing_from_the_partners_first_layer_A": 1.27}], "pairs_across_the_interface": {"Mo-N": {"shortest_A": 2.07, "within_2.7_A": {"pairs_per_nm2": 39.7, "mean_A": 2.13}}, "Mo-Ti": {"shortest_A": 2.92, "within_3.77_A": {"pairs_per_nm2": 39.7, "mean_A": 3.05}}}, "work_of_parting_one_layer_within_the_wire_J_m2": 5.84, "found_by": "learned potentials' searches over translations and the number of the wire's atoms, with the lowest forms relaxed in r²SCAN. The orientation and termination were chosen, and the interface was kept sharp."}, "doubts": ["Some of these results are doubtful; see the notes after them."], "in_the_perfect_crystal": [{"defect": "Cl on a site", "searched": {"PET-MAD": {"starts": 5, "forms": 1}, "r²SCAN": {"forms": 1}}, "forms": [{"form": "A", "Cl": {"neighbours_A": {"Mo": [2.49, 2.49, 2.49, 2.49]}, "next_atom_beyond_those_A": 2.77, "Voronoi_volume_A3": 15.7, "from_the_nearest_Mo_site_A": 0.47, "Bader_charge_e": -0.8}, "over_the_lowest_form_eV": {"r²SCAN": 0.0}}], "lowest_form_over_the_lowest_state_of_Cl_here_eV": {"r²SCAN": 0.0, "PBEsol": 0.0, "RPBE": 0.0}}, {"defect": "Cl in place of Mo, with one Mo vacancy", "not_calculated": "The learned potential put this defect's forms, and any routes that it found, over 1 eV above another's."}, {"defect": "Cl as an interstitial, or on a site beside an interstitial Mo atom", "searched": {"PET-MAD": {"starts": 42, "forms": 2, "paths": 99}, "r²SCAN": {"forms": 2, "paths": 4, "further_tops_looked_at": 4}}, "forms": [{"form": "A", "Cl": {"neighbours_A": {"Mo": [2.17, 2.17, 2.17, 2.17]}, "next_atom_beyond_those_A": 2.86, "Voronoi_volume_A3": 12.3, "from_the_nearest_Mo_site_A": 1.76, "Bader_charge_e": -0.99}, "over_the_lowest_form_eV": {"r²SCAN": 0.0}}], "lowest_form_over_the_lowest_state_of_Cl_here_eV": {"r²SCAN": 2.98, "PBEsol": 3.1, "RPBE": 2.91}, "main_hops": [{"hop": 1, "between_forms": ["A", "A"], "atoms_that_move_A": [["Cl", 1.11]], "Cl_at_the_top": {"neighbours_A": {"Mo": [2.15, 2.15, 2.17, 2.38, 2.4]}, "next_atom_beyond_those_A": 2.9, "Voronoi_volume_A3": 12.5, "Bader_charge_e": -0.99}, "top_over_its_two_ends_eV": {"r²SCAN": [0.09, 0.09]}, "top_over_the_lowest_form_eV": {"r²SCAN": 0.09}}], "lowest_route_in_any_direction": {"hops_in_a_repeat": 3, "repeat_A": 2.74, "highest_hop": 1, "migration_barrier_eV": {"r²SCAN": 0.09, "PBEsol": 0.06, "RPBE": 0.08}}}], "at_the_interface": [{"defect": "Cl on a site", "searched": {"PET-MAD": {"starts": 43, "forms": 27}, "r²SCAN": {"forms": 4}}, "forms": [{"form": "A", "Cl": {"height_A": -1.33, "neighbours_A": {"Mo": [2.36, 2.38, 2.5, 2.56, 2.63], "N": [2.62, 2.65]}, "next_atom_beyond_those_A": 3.0, "Voronoi_volume_A3": 14.8, "from_the_nearest_Mo_site_A": 0.95, "Bader_charge_e": -0.73}, "over_the_lowest_form_eV": {"r²SCAN": 0.0}}, {"form": "B", "Cl": {"height_A": -1.22, "neighbours_A": {"Mo": [2.32, 2.35, 2.53, 2.57], "N": [2.55, 2.6]}, "next_atom_beyond_those_A": 2.91, "Voronoi_volume_A3": 14.9, "from_the_nearest_Mo_site_A": 0.86, "Bader_charge_e": -0.7}, "over_the_lowest_form_eV": {"r²SCAN": 0.09}}], "lowest_form_over_the_lowest_state_of_Cl_here_eV": {"r²SCAN": 0.0, "PBEsol": 0.0, "RPBE": 0.0}}, {"defect": "Cl in place of Mo, with one Mo vacancy", "searched": {"PET-MAD": {"starts": 292, "forms": 241, "paths": 768}, "r²SCAN": {"forms": 33, "paths": 21, "further_tops_looked_at": 10}}, "forms": [{"form": "A", "Cl": {"height_A": -1.35, "neighbours_A": {"Mo": [2.4, 2.41, 2.42, 2.42], "N": [2.57, 2.78]}, "next_atom_beyond_those_A": 3.05, "Voronoi_volume_A3": 16.0, "from_the_nearest_Mo_site_A": 1.3, "Bader_charge_e": -0.69}, "emptiest_Mo_site_before_it_was_emptied": {"height_A": -0.62, "neighbours_A": {"N": [2.08, 2.08, 2.2]}, "next_atom_beyond_those_A": 2.63, "Voronoi_volume_A3": 13.6}, "nearest_atom_to_that_site_now_A": 2.09, "Cl_to_that_A": 2.2, "over_the_lowest_form_eV": {"r²SCAN": 0.0}}, {"form": "B", "Cl": {"height_A": -1.33, "neighbours_A": {"Mo": [2.36, 2.42, 2.44, 2.64], "N": [2.6, 2.7]}, "next_atom_beyond_those_A": 3.11, "Voronoi_volume_A3": 16.2, "from_the_nearest_Mo_site_A": 1.06, "Bader_charge_e": -0.67}, "emptiest_Mo_site_before_it_was_emptied": {"height_A": -0.62, "neighbours_A": {"N": [2.08, 2.11, 2.17]}, "next_atom_beyond_those_A": 2.68, "Voronoi_volume_A3": 13.5}, "nearest_atom_to_that_site_now_A": 2.1, "Cl_to_that_A": 2.25, "over_the_lowest_form_eV": {"r²SCAN": 0.05}}, {"form": "C", "Cl": {"height_A": -1.35, "neighbours_A": {"Mo": [2.39, 2.4, 2.41, 2.42], "N": [2.55]}, "next_atom_beyond_those_A": 2.82, "Voronoi_volume_A3": 16.1, "from_the_nearest_Mo_site_A": 1.43, "Bader_charge_e": -0.69}, "emptiest_Mo_site_before_it_was_emptied": {"height_A": -0.63, "neighbours_A": {"N": [2.08, 2.1, 2.19]}, "next_atom_beyond_those_A": 2.65, "Voronoi_volume_A3": 13.5}, "nearest_atom_to_that_site_now_A": 2.01, "Cl_to_that_A": 2.01, "over_the_lowest_form_eV": {"r²SCAN": 0.05}}, {"form": "D", "Cl": {"height_A": -1.93, "neighbours_A": {"Mo": [2.51, 2.55, 2.57, 2.73], "N": [2.98, 3.0]}, "next_atom_beyond_those_A": 3.28, "Voronoi_volume_A3": 19.4, "from_the_nearest_Mo_site_A": 1.16, "Bader_charge_e": -0.71}, "emptiest_Mo_site_before_it_was_emptied": {"height_A": -0.63, "neighbours_A": {"N": [2.08, 2.1, 2.19]}, "next_atom_beyond_those_A": 2.65, "Voronoi_volume_A3": 13.5}, "nearest_atom_to_that_site_now_A": 1.56, "Cl_to_that_A": 1.56, "over_the_lowest_form_eV": {"r²SCAN": 0.34}}, {"form": "E", "Cl": {"height_A": -2.04, "neighbours_A": {"Mo": [2.48, 2.5, 2.54, 2.55, 2.55]}, "next_atom_beyond_those_A": 3.06, "Voronoi_volume_A3": 18.2, "from_the_nearest_Mo_site_A": 1.37, "Bader_charge_e": -0.78}, "emptiest_Mo_site_before_it_was_emptied": {"height_A": -0.63, "neighbours_A": {"N": [2.07, 2.11, 2.19]}, "next_atom_beyond_those_A": 2.63, "Voronoi_volume_A3": 13.5}, "nearest_atom_to_that_site_now_A": 1.87, "Cl_to_that_A": 1.87, "over_the_lowest_form_eV": {"r²SCAN": 0.44}}, {"form": "F", "Cl": {"height_A": -1.27, "neighbours_A": {"Mo": [2.33, 2.35, 2.55, 2.63, 2.76], "N": [2.59, 2.6]}, "next_atom_beyond_those_A": 2.94, "Voronoi_volume_A3": 15.1, "from_the_nearest_Mo_site_A": 0.86, "Bader_charge_e": -0.71}, "emptiest_Mo_site_before_it_was_emptied": {"height_A": -0.62, "neighbours_A": {"N": [2.08, 2.11, 2.17]}, "next_atom_beyond_those_A": 2.68, "Voronoi_volume_A3": 13.5}, "nearest_atom_to_that_site_now_A": 2.06, "Cl_to_that_A": 3.52, "over_the_lowest_form_eV": {"r²SCAN": 1.1}}], "lowest_form_over_the_lowest_state_of_Cl_here_eV": {"r²SCAN": 0.62, "PBEsol": 1.07, "RPBE": 0.51}, "main_hops": [{"hop": 1, "between_forms": ["E", "D"], "atoms_that_move_A": [["Mo", 3.03], ["Cl", 1.1]], "Cl_at_the_top": {"height_A": -2.84, "neighbours_A": {"Mo": [2.37, 2.37, 2.42, 2.43, 2.46]}, "next_atom_beyond_those_A": 3.17, "Voronoi_volume_A3": 15.8, "Bader_charge_e": -0.86}, "top_over_its_two_ends_eV": {"r²SCAN": [2.09, 2.18]}, "top_over_the_lowest_form_eV": {"r²SCAN": 2.53}}, {"hop": 2, "between_forms": ["one that isn't listed", "one that isn't listed"], "atoms_that_move_A": [["Mo", 2.63], ["Cl", 0.95]], "Cl_at_the_top": {"height_A": -1.36, "neighbours_A": {"Mo": [2.32, 2.34]}, "next_atom_beyond_those_A": 2.61, "Voronoi_volume_A3": 15.7, "Bader_charge_e": -0.7}, "top_over_the_lowest_form_eV": {"r²SCAN": 2.56}}, {"hop": 3, "between_forms": ["F", "A"], "atoms_that_move_A": [["Mo", 2.89]], "Mo_at_the_top": {"height_A": -0.95, "neighbours_A": {"N": [2.02]}, "next_atom_beyond_those_A": 2.47, "Voronoi_volume_A3": 15.7, "Bader_charge_e": 0.62}, "top_over_its_two_ends_eV": {"r²SCAN": [1.47, 2.57]}, "top_over_the_lowest_form_eV": {"r²SCAN": 2.57}}], "lowest_route_along_[-111]": {"hops_in_a_repeat": 15, "repeat_A": {"[-111]": 7.28, "[1-12]": 2.57}, "highest_hop": 3, "migration_barrier_eV": {"r²SCAN": 2.57, "PBEsol": 2.76, "RPBE": 2.48}}, "lowest_route_along_[1-12]": {"hops_in_a_repeat": 15, "repeat_A": {"[-111]": 7.28, "[1-12]": 2.57}, "highest_hop": 3, "migration_barrier_eV": {"r²SCAN": 2.57, "PBEsol": 2.76, "RPBE": 2.48}}}, {"defect": "Cl as an interstitial, or on a site beside an interstitial Mo atom", "searched": {"PET-MAD": {"starts": 348, "forms": 87, "paths": 1111}, "r²SCAN": {"forms": 15, "paths": 11, "further_tops_looked_at": 18}}, "forms": [{"form": "A", "Cl": {"height_A": -2.11, "neighbours_A": {"Mo": [2.22, 2.22, 2.29, 2.33, 2.36, 2.5]}, "next_atom_beyond_those_A": 2.87, "Voronoi_volume_A3": 11.9, "from_the_nearest_Mo_site_A": 1.77, "Bader_charge_e": -1.08}, "over_the_lowest_form_eV": {"r²SCAN": 0.0}}, {"form": "B", "Cl": {"height_A": -2.11, "neighbours_A": {"Mo": [2.22, 2.24, 2.27, 2.36, 2.38, 2.46]}, "next_atom_beyond_those_A": 2.87, "Voronoi_volume_A3": 11.9, "from_the_nearest_Mo_site_A": 1.75, "Bader_charge_e": -1.08}, "over_the_lowest_form_eV": {"r²SCAN": 0.01}}, {"form": "C", "Cl": {"height_A": -2.1, "neighbours_A": {"Mo": [2.21, 2.23, 2.3, 2.31, 2.33, 2.55]}, "next_atom_beyond_those_A": 2.88, "Voronoi_volume_A3": 11.9, "from_the_nearest_Mo_site_A": 1.67, "Bader_charge_e": -1.08}, "over_the_lowest_form_eV": {"r²SCAN": 0.08}}, {"form": "D", "Cl": {"height_A": -3.46, "neighbours_A": {"Mo": [2.19, 2.21, 2.22, 2.32]}, "next_atom_beyond_those_A": 2.64, "Voronoi_volume_A3": 13.2, "from_the_nearest_Mo_site_A": 1.4, "Bader_charge_e": -0.97}, "over_the_lowest_form_eV": {"r²SCAN": 1.51}}], "lowest_form_over_the_lowest_state_of_Cl_here_eV": {"r²SCAN": 1.89, "PBEsol": 1.35, "RPBE": 1.81}, "main_hops": [{"hop": 1, "between_forms": ["one that isn't listed", "one that isn't listed"], "atoms_that_move_A": [["Cl", 2.86], ["Mo", 0.85]], "Cl_at_the_top": {"height_A": -3.71, "neighbours_A": {"Mo": [2.19, 2.2, 2.22, 2.27]}, "next_atom_beyond_those_A": 2.75, "Voronoi_volume_A3": 13.1, "Bader_charge_e": -0.96}, "top_over_the_lowest_form_eV": {"r²SCAN": 1.75}}, {"hop": 2, "between_forms": ["C", "D"], "atoms_that_move_A": [["Cl", 2.26]], "Cl_at_the_top": {"height_A": -3.73, "neighbours_A": {"Mo": [2.19, 2.2, 2.21, 2.27]}, "next_atom_beyond_those_A": 2.71, "Voronoi_volume_A3": 12.9, "Bader_charge_e": -0.98}, "top_over_its_two_ends_eV": {"r²SCAN": [1.67, 0.25]}, "top_over_the_lowest_form_eV": {"r²SCAN": 1.76}}, {"hop": 3, "between_forms": ["B", "one that isn't listed"], "atoms_that_move_A": [["Cl", 2.69]], "Cl_at_the_top": {"height_A": -3.71, "neighbours_A": {"Mo": [2.19, 2.19, 2.21, 2.28]}, "next_atom_beyond_those_A": 2.77, "Voronoi_volume_A3": 13.2, "Bader_charge_e": -0.96}, "top_over_the_lowest_form_eV": {"r²SCAN": 1.78}}], "lowest_route_along_[-111]": {"hops_in_a_repeat": 6, "repeat_A": {"[-111]": 7.28, "[1-12]": 2.57}, "highest_hop": 3, "migration_barrier_eV": {"r²SCAN": 1.78, "PBEsol": 1.76, "RPBE": 1.57}}, "lowest_route_along_[1-12]": {"hops_in_a_repeat": 6, "repeat_A": {"[-111]": 7.28, "[1-12]": 2.57}, "highest_hop": 3, "migration_barrier_eV": {"r²SCAN": 1.78, "PBEsol": 1.76, "RPBE": 1.57}}}], "result": {"in the perfect crystal": {"carried_in_r²SCAN_by": "Cl as an interstitial, or on a site beside an interstitial Mo atom", "activation_energy_eV": {"r²SCAN": 3.07, "PBEsol": 3.16, "RPBE": 2.99}}, "along [-111]": {"carried_in_r²SCAN_by": "Cl in place of Mo, with one Mo vacancy", "activation_energy_eV": {"r²SCAN": 3.19, "PBEsol": 3.11, "RPBE": 2.99}}, "along [1-12]": {"carried_in_r²SCAN_by": "Cl in place of Mo, with one Mo vacancy", "activation_energy_eV": {"r²SCAN": 3.19, "PBEsol": 3.11, "RPBE": 2.99}}, "segregation_energy_eV_negative_if_bound": {"r²SCAN": -1.74, "PBEsol": -1.03, "RPBE": -1.43}, "easiest_top_over_the_lowest_state_in_the_perfect_crystal_eV": {"r²SCAN": 1.44, "PBEsol": 2.08, "RPBE": 1.56}, "easiest_direction_less_the_perfect_crystal_eV": {"r²SCAN": 0.12, "PBEsol": -0.05, "RPBE": 0.0}, "agreement": "In r²SCAN the activation energy is higher along the interface. In PBEsol and RPBE the difference is within 0.05 eV of zero. They span 0.17 eV, or 142% of the largest.", "with_the_segregation_energy_counted": {"about": "That difference plus the segregation energy is the change in the activation energy of the flux of Cl, while it's dilute and in equilibrium with the perfect crystal. A strongly bound one soon fills its sites, and then gains less.", "easiest_direction_less_the_perfect_crystal_eV": {"r²SCAN": -1.63, "PBEsol": -1.08, "RPBE": -1.43}, "agreement": "The methods agree on the sign. In r²SCAN, PBEsol and RPBE that flux has a lower activation energy along the interface. They span 0.55 eV, or 34% of the largest."}, "log10_rates": {"about": "The common logarithm of (kT/h) exp(−E/kT), per second, with that activation energy as E. The prefactor is assumed, and entropies and correlation are left out, so it may be off by a few powers of ten.", "at_100_C": {"easiest direction": {"r²SCAN": -30.2, "PBEsol": -29.1, "RPBE": -27.5, "spread": 2.7}, "perfect crystal": {"r²SCAN": -28.6, "PBEsol": -29.8, "RPBE": -27.5, "spread": 2.3}}, "at_400_C": {"easiest direction": {"r²SCAN": -10.7, "PBEsol": -10.1, "RPBE": -9.2, "spread": 1.5}, "perfect crystal": {"r²SCAN": -9.8, "PBEsol": -10.5, "RPBE": -9.2, "spread": 1.3}}}}, "structures": {"of": "Cl in place of Mo, with one Mo vacancy, at the interface, relaxed in r²SCAN", "cell_A": [[7.2762, 2.5725, 0.0], [-1.819, 12.8626, 0.0], [-0.2757, -3.5504, 21.373]], "interface_at_z_A": 10.69, "symbols": "Ti Ti Ti Ti Ti Ti Ti Ti Ti Ti Ti Ti Ti N N N N N N N N N N N N N Mo Mo Mo Mo Mo Mo Mo Mo Mo Mo Mo Mo Mo Mo N N N N N N N N N N N N N Ti Ti Ti Ti Ti Ti Ti Ti Ti Ti Ti Ti Ti N N N N N N N N N N N N N Ti Ti Ti Ti Ti Ti Ti Ti Ti Ti Ti Ti Ti N N N N N N N N N N N N N Mo Mo Mo Mo Mo Mo Mo Mo Mo Mo Mo Mo Mo Mo Mo Mo Mo Mo Mo Mo Mo Mo Mo Mo Mo Mo Mo Mo Mo Mo Mo Mo Mo Mo Mo Mo Mo Mo Mo Mo Mo Mo Mo Mo Mo Mo Mo Mo Mo Mo Mo Mo Mo Mo Mo Mo Mo Mo Mo Mo Mo Mo Mo Mo Mo Mo Mo Cl", "lowest_form_A": [[2.83, 3.33, 17.45], [4.36, 0.82, 17.39], [-0.11, 3.31, 17.48], [1.45, 0.79, 17.41], [2.94, -1.74, 17.41], [2.66, 8.5, 17.61], [5.78, 3.34, 17.44], [0.02, -1.74, 17.38], [-0.28, 8.52, 17.5], [1.27, 5.95, 17.57], [4.05, 11.1, 17.44], [5.62, 8.5, 17.55], [4.22, 5.9, 17.51], [1.36, 2.38, 18.62], [2.94, -0.0, 18.64], [5.66, 4.89, 18.73], [-0.02, -0.08, 18.58], [1.49, -2.5, 18.74], [1.12, 7.73, 18.94], [4.29, 2.44, 18.58], [5.9, 0.07, 18.74], [5.4, 10.4, 18.83], [-0.1, 4.89, 18.77], [2.53, 10.4, 18.79], [4.31, 7.5, 18.8], [2.76, 4.92, 18.72], [0.17, -1.53, 20.12], [2.06, 1.15, 20.24], [1.33, 3.85, 20.05], [0.17, 6.25, 20.3], [-0.51, 8.81, 20.2], [4.74, 1.13, 20.18], [4.04, 3.88, 20.07], [2.88, 6.5, 20.07], [2.16, 9.01, 20.38], [2.93, -1.48, 20.13], [-0.61, 1.15, 20.23], [5.77, 6.43, 20.09], [4.79, 8.9, 20.29], [3.94, 11.4, 20.16], [4.15, 12.76, 11.32], [5.61, 10.19, 11.35], [2.97, -0.04, 11.28], [2.7, 10.2, 11.34], [4.14, 7.66, 11.38], [5.66, 5.13, 11.32], [-0.19, 10.19, 11.34], [1.23, 7.65, 11.38], [2.69, 5.19, 11.41], [4.38, 2.41, 11.47], [-0.24, 5.08, 11.35], [1.38, 2.52, 11.29], [0.02, -0.08, 11.34], [5.86, 1.68, 12.47], [-1.72, 9.35, 12.58], [2.85, 1.71, 12.44], [2.62, 11.95, 12.56], [4.15, 9.35, 12.63], [5.67, 6.79, 12.6], [1.54, -0.92, 12.52], [1.22, 9.35, 12.61], [2.72, 6.79, 12.65], [4.28, 4.17, 12.43], [-0.2, 6.76, 12.63], [1.35, 4.18, 12.47], [-0.12, 1.62, 12.43], [4.39, 0.78, 13.73], [4.11, 11.06, 13.79], [1.43, 0.78, 13.72], [1.19, 11.06, 13.78], [2.68, 8.51, 13.84], [4.21, 5.92, 13.79], [0.08, -1.8, 13.76], [-0.24, 8.49, 13.81], [1.27, 5.92, 13.81], [2.82, 3.36, 13.73], [5.62, 8.5, 13.84], [-0.12, 3.35, 13.75], [5.75, 3.36, 13.73], [4.32, 2.48, 14.98], [5.88, -0.09, 15.01], [1.36, 2.48, 14.97], [2.94, -0.09, 14.99], [2.66, 10.2, 15.06], [4.17, 7.64, 15.1], [-0.0, -0.08, 14.98], [-0.28, 10.2, 15.03], [1.24, 7.64, 15.12], [2.76, 5.05, 15.02], [5.6, 10.2, 15.09], [-0.17, 5.06, 15.07], [5.69, 5.06, 15.0], [2.87, 1.64, 16.17], [4.42, -0.92, 16.22], [-0.08, 1.63, 16.2], [1.48, -0.92, 16.19], [1.21, 9.35, 16.31], [2.73, 6.77, 16.34], [5.81, 1.65, 16.17], [-1.74, 9.36, 16.26], [-0.21, 6.77, 16.34], [1.32, 4.2, 16.28], [4.13, 9.35, 16.35], [5.66, 6.77, 16.3], [4.26, 4.2, 16.23], [6.91, 3.44, 1.05], [1.47, 3.44, 1.01], [0.54, 6.06, 1.01], [-0.37, 8.59, 1.1], [-1.28, 11.19, 1.12], [4.19, 3.45, 1.04], [3.26, 6.06, 0.97], [2.37, 8.62, 1.02], [1.46, 11.17, 1.13], [2.35, 0.89, 1.08], [6.0, 6.04, 0.97], [5.08, 8.64, 1.02], [4.19, 11.16, 1.11], [3.28, 13.77, 1.15], [2.35, 12.46, 3.32], [5.98, 2.18, 3.31], [5.08, 4.76, 3.27], [4.2, 7.32, 3.26], [3.28, 9.88, 3.31], [-0.39, 12.46, 3.31], [0.52, 2.19, 3.28], [-0.35, 4.75, 3.26], [6.02, 9.88, 3.3], [5.08, 12.46, 3.34], [3.25, 2.18, 3.3], [2.37, 4.76, 3.26], [1.48, 7.32, 3.29], [0.55, 9.88, 3.32], [1.45, 11.16, 5.51], [3.28, 13.76, 5.54], [4.18, 3.47, 5.5], [3.29, 6.03, 5.52], [2.38, 8.6, 5.51], [-1.29, 11.17, 5.54], [6.91, 3.46, 5.52], [6.02, 6.05, 5.49], [5.1, 8.6, 5.5], [4.18, 11.17, 5.52], [2.36, 0.88, 5.5], [1.46, 3.47, 5.5], [0.56, 6.03, 5.5], [-0.36, 8.6, 5.53], [0.52, 9.86, 7.78], [2.32, 12.4, 7.74], [3.26, 2.06, 7.7], [2.38, 4.83, 7.74], [1.51, 7.34, 7.75], [5.05, 12.44, 7.78], [6.03, 2.14, 7.78], [5.24, 4.81, 7.71], [4.25, 7.36, 7.74], [3.29, 9.86, 7.77], [1.4, -0.44, 7.74], [0.55, 2.17, 7.72], [-0.28, 4.78, 7.75], [-1.23, 7.31, 7.76], [-0.21, 8.47, 10.04], [1.32, 11.08, 10.04], [1.42, 0.72, 10.11], [1.13, 5.96, 10.06], [4.18, 11.03, 10.02], [4.53, 0.64, 10.04], [4.1, 5.99, 10.12], [2.67, 8.47, 10.05], [-1.61, 11.06, 10.09], [-0.12, 3.28, 10.11], [5.55, 8.47, 10.05], [3.82, 3.72, 9.33]], "top_of_the_easiest_route_A": [[2.83, 3.33, 17.45], [4.36, 0.82, 17.39], [-0.11, 3.31, 17.48], [1.45, 0.79, 17.41], [2.94, -1.74, 17.41], [2.66, 8.5, 17.61], [5.78, 3.34, 17.44], [0.02, -1.74, 17.38], [-0.28, 8.52, 17.5], [1.27, 5.95, 17.57], [4.05, 11.1, 17.44], [5.62, 8.5, 17.55], [4.22, 5.9, 17.51], [1.36, 2.38, 18.62], [2.94, -0.0, 18.64], [5.66, 4.89, 18.73], [-0.02, -0.08, 18.58], [1.49, -2.5, 18.74], [1.12, 7.73, 18.94], [4.29, 2.44, 18.58], [5.9, 0.07, 18.74], [5.4, 10.4, 18.83], [-0.1, 4.89, 18.77], [2.53, 10.4, 18.79], [4.31, 7.5, 18.8], [2.76, 4.92, 18.72], [0.17, -1.53, 20.12], [2.06, 1.15, 20.24], [1.33, 3.85, 20.05], [0.17, 6.25, 20.3], [-0.51, 8.81, 20.2], [4.74, 1.13, 20.18], [4.04, 3.88, 20.07], [2.88, 6.5, 20.07], [2.16, 9.01, 20.38], [2.93, -1.48, 20.13], [-0.61, 1.15, 20.23], [5.77, 6.43, 20.09], [4.79, 8.9, 20.29], [3.94, 11.4, 20.16], [4.18, 12.77, 11.33], [5.61, 10.2, 11.37], [3.05, -0.08, 11.31], [2.72, 10.2, 11.36], [4.12, 7.66, 11.38], [5.63, 5.14, 11.38], [-0.18, 10.18, 11.34], [1.22, 7.65, 11.39], [2.67, 5.2, 11.41], [4.39, 2.44, 11.44], [-0.22, 5.13, 11.4], [1.34, 2.47, 11.32], [0.03, -0.03, 11.3], [5.88, 1.69, 12.46], [-1.7, 9.36, 12.59], [2.87, 1.68, 12.42], [2.65, 11.95, 12.58], [4.16, 9.35, 12.63], [5.69, 6.8, 12.57], [1.54, -0.9, 12.51], [1.23, 9.35, 12.62], [2.72, 6.79, 12.66], [4.24, 4.15, 12.48], [-0.19, 6.78, 12.65], [1.31, 4.12, 12.37], [-0.1, 1.63, 12.51], [4.4, 0.78, 13.74], [4.12, 11.06, 13.8], [1.45, 0.78, 13.73], [1.2, 11.07, 13.78], [2.69, 8.51, 13.85], [4.21, 5.92, 13.8], [0.08, -1.79, 13.76], [-0.23, 8.51, 13.83], [1.27, 5.93, 13.82], [2.8, 3.35, 13.72], [5.62, 8.5, 13.84], [-0.12, 3.36, 13.76], [5.76, 3.36, 13.74], [4.33, 2.48, 14.96], [5.89, -0.08, 15.01], [1.37, 2.48, 14.96], [2.94, -0.08, 14.99], [2.67, 10.2, 15.07], [4.17, 7.64, 15.1], [0.0, -0.08, 14.98], [-0.28, 10.21, 15.04], [1.25, 7.65, 15.13], [2.75, 5.05, 15.02], [5.6, 10.21, 15.09], [-0.17, 5.06, 15.07], [5.68, 5.06, 15.0], [2.87, 1.64, 16.17], [4.42, -0.91, 16.22], [-0.07, 1.64, 16.2], [1.48, -0.92, 16.19], [1.21, 9.36, 16.32], [2.73, 6.77, 16.34], [5.82, 1.65, 16.18], [-1.73, 9.36, 16.26], [-0.2, 6.77, 16.34], [1.32, 4.2, 16.28], [4.13, 9.35, 16.35], [5.67, 6.77, 16.3], [4.26, 4.2, 16.23], [6.91, 3.44, 1.05], [1.47, 3.44, 1.01], [0.53, 6.05, 1.01], [-0.38, 8.59, 1.1], [-1.29, 11.18, 1.12], [4.18, 3.44, 1.03], [3.25, 6.05, 0.97], [2.37, 8.62, 1.02], [1.45, 11.16, 1.13], [2.34, 0.88, 1.08], [6.0, 6.03, 0.97], [5.08, 8.63, 1.02], [4.18, 11.15, 1.11], [3.27, 13.77, 1.15], [2.35, 12.44, 3.32], [5.97, 2.17, 3.3], [5.06, 4.75, 3.26], [4.19, 7.31, 3.26], [3.28, 9.87, 3.31], [-0.4, 12.45, 3.3], [0.5, 2.17, 3.27], [-0.36, 4.74, 3.25], [6.0, 9.87, 3.3], [5.08, 12.44, 3.34], [3.24, 2.17, 3.29], [2.35, 4.75, 3.25], [1.47, 7.3, 3.28], [0.54, 9.87, 3.32], [1.44, 11.15, 5.51], [3.27, 13.73, 5.54], [4.15, 3.45, 5.48], [3.26, 6.02, 5.51], [2.35, 8.58, 5.51], [-1.3, 11.14, 5.52], [6.89, 3.45, 5.49], [5.98, 6.03, 5.5], [5.09, 8.58, 5.52], [4.17, 11.15, 5.53], [2.36, 0.85, 5.46], [1.45, 3.46, 5.47], [0.51, 6.01, 5.49], [-0.38, 8.58, 5.52], [0.51, 9.85, 7.77], [2.32, 12.4, 7.76], [3.34, 2.07, 7.7], [2.25, 4.85, 7.7], [1.46, 7.33, 7.74], [5.05, 12.42, 7.79], [6.04, 2.17, 7.8], [5.1, 4.64, 7.71], [4.2, 7.33, 7.75], [3.27, 9.84, 7.77], [1.41, -0.47, 7.7], [0.64, 2.21, 7.58], [-0.35, 4.66, 7.83], [-1.25, 7.28, 7.77], [-0.2, 8.46, 10.04], [1.33, 11.04, 10.02], [1.59, 0.64, 10.01], [4.12, 5.98, 10.13], [4.2, 11.03, 10.03], [4.59, 0.69, 10.05], [2.64, 8.47, 10.06], [-1.57, 11.09, 10.09], [6.7, 4.66, 9.73], [1.12, 5.98, 10.1], [5.54, 8.48, 10.07], [3.42, 3.72, 9.37]]}, "notes_on_the_results": {"doubts": ["For Cl as an interstitial, or on a site beside an interstitial Mo atom, at the interface: the host can rebuild around it into a structure that is 0.40 eV lower in r²SCAN, at the relaxations' settings. That was set aside, so its forms here are only metastable, and a route through rebuilt ones might have a lower top."]}, "run_times": ["search for forms and paths on the learned potential PET-MAD, 34 runs (127 to 175 atoms): 2 to 2,167 s each on 8 vCPUs (AMD EPYC, Intel Xeon).", "search for forms and paths on the learned potential PET-MAD, 2 runs (173 to 175 atoms): 6,740 to 9,352 s each on 16 vCPUs (AMD EPYC).", "r²SCAN relaxations of forms, paths and saddles in the DFT code, 113 runs (128 to 175 atoms): 244 to 12,027 s each on 8 vCPUs (AMD EPYC, AMD EPYC 9755, Intel Xeon, Intel Xeon Platinum 8488C).", "r²SCAN single point, with a search for lower electronic states, in the DFT code, 18 runs (173 to 175 atoms): 46 to 68 s each on one H100.", "PBEsol stresses of the perfect crystal, for its lattice, in the DFT code (1 atoms): 5 s on 16 vCPUs (AMD EPYC).", "PBEsol single point, with a search for lower electronic states, in the DFT code, 9 runs (173 to 175 atoms): 30 to 42 s each on one H100.", "RPBE stresses of the perfect crystal, for its lattice, in the DFT code (1 atoms): 4 s on 16 vCPUs (AMD EPYC).", "RPBE single point, with a search for lower electronic states, in the DFT code, 9 runs (173 to 175 atoms): 25 to 32 s each on one H100.", "r²SCAN single point, with a search for lower electronic states, in the DFT code (174 atoms): 44 s on one H200.", "PBEsol single point, with a search for lower electronic states, in the DFT code (174 atoms): 28 s on one H200.", "RPBE single point, with a search for lower electronic states, in the DFT code (174 atoms): 24 s on one H200.", "r²SCAN single point, with a search for lower electronic states, in the DFT code, 4 runs (128 to 129 atoms): 344 to 752 s each on 16 vCPUs (AMD EPYC, Intel Xeon).", "PBEsol single point, with a search for lower electronic states, in the DFT code, 4 runs (128 to 129 atoms): 217 to 581 s each on 16 vCPUs (AMD EPYC, AMD EPYC 9R45, Intel Xeon).", "RPBE single point, with a search for lower electronic states, in the DFT code, 4 runs (128 to 129 atoms): 160 to 485 s each on 16 vCPUs (AMD EPYC, Intel Xeon)."]}